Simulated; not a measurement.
{"formula": "Sr2PbSe3", "space_group": "Immm", "property": "orbital make-up of the electronic states", "method": {"name": "r²SCAN+rVV10, with Löwdin's projections of the states", "program": "our DFT code", "known_error": "In our tests on 61 crystals, our DFT code and VASP agreed within 0.05 eV on a centre and 1 point on a share nine times in ten, but another choice of orbitals often changes a share by 10 to 60% of itself, and typically moves a centre by 0.1 eV, or by 0.3 for an early metal's d and 0.7 for a metal's p."}, "notes": ["Our DFT code projects the states on free atoms' orbitals, made orthogonal by Löwdin's method, and our own script averages over energy, so counts and shares are approximate.", "A shell's centre is the mean energy of the middle 80% of its filled states, over all its element's atoms, and its marks are the means around their 10% and 90% points. Its count includes its share of the bonds, so a formally empty shell has one too.", "Energies are from the valence-band top, and states are counted down to −17 eV. A shell may have gaps between its marks, so its centre is a mean and needn't be a level. Weight in a distant band can pull a mark far out, and the centre too.", "The shares of the highest filled and the lowest empty state are means over any states that are degenerate with them. Those within 0.3 eV can differ, since a flatter band nearby can outweigh that state.", "The rest of the states lies in shells that aren't named, such as most elements' outer s, or in no orbital, as between the atoms. Most metals' empty p shells aren't projected on, so their neighbours' counts and shares take in part of that weight.", "The empty d shell of Sr is projected on for the shares, and not for the counts.", "The d shell of Sr is wide enough to take in part of the neighbours' states, so its weight in the filled states can be too high.", "These states are calculated without spin–orbit coupling, which would split Pb 6p and Se 4p.", "The remaining notes are on the crystal's structure and ground state.", "The gap in r²SCAN+rVV10 is typically 20 to 30% too narrow, by our tests.", "With spin–orbit coupling a gap in r²SCAN+rVV10 is usually too narrow, so it needn't be nearer the real one than the gap without."], "values": {"filled_shells": {"Pb 6s": {"electrons_per_atom": 2.0, "centre_eV": -6.83, "lower_mark_eV": -8.8, "upper_mark_eV": -1.2}, "Pb 6p": {"electrons_per_atom": 1.6, "centre_eV": null, "lower_mark_eV": null, "upper_mark_eV": -1.5}, "Se 4p": {"electrons_per_atom": 5.2, "centre_eV": -1.55, "lower_mark_eV": -2.9, "upper_mark_eV": -0.6}}, "shares_within_0.3_eV_of_the_valence_band_top_percent": {"Se 4p": 65, "Pb 6s": 20, "Sr 4d": 12, "Pb 6p": 2, "the rest": 2}, "shares_within_0.3_eV_of_the_conduction_band_bottom_percent": {"Pb 6p": 80, "Se 4p": 6, "Sr 4d": 2, "the rest": 12}, "shares_of_the_highest_filled_state_percent": {"Se 4p": 66, "Pb 6s": 22, "Sr 4d": 10, "the rest": 2}, "shares_of_the_lowest_empty_state_percent": {"Pb 6p": 86, "Sr 4d": 2, "the rest": 12}}, "structure": {"cell": {"a": 4.393, "b": 6.203, "c": 13.21}, "sites": [["Sr", "4i", 0, 0, 0.3344], ["Pb", "2a", 0, 0, 0], ["Se", "2d", 0.5, 0, 0.5], ["Se", "4j", 0.5, 0, 0.1669]], "relaxed_in": "r²SCAN+rVV10", "starting_structure": "a calculated one from the Alexandria database"}, "ground_state": {"method": "r²SCAN+rVV10", "program": "our DFT code", "energy_above_hull_meV_per_atom": 8, "magnetic_order": "none"}, "notes_on_the_results": {"notes": ["Part of Pb 6p lies far down, among the s bands, which pull its lower mark down to −11.2 eV, and can pull its centre too, which comes out at −3.23 eV, so neither is given as a value."]}, "run_times": {"this_property": ["Our DFT code, r²SCAN+rVV10 single point with density of states, 2 runs (6 atoms, 6×6×6 k-mesh, 13×13×13 k-mesh for the density of states): 14 to 19 s each on 16 vCPUs.", "Of these, the runs added for the analysis of the shells (methods run: r²SCAN+rVV10) used 5.1 vCPU-minutes.", "Of these, the runs added for the analysis of the band edges (methods run: r²SCAN+rVV10) used 3.7 vCPU-minutes.", "A calculation may also rest on runs that weren't added for it."]}}